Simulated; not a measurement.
{"material": "amorphous Si₈₈H₁₂ at 2.372 g/cm³", "family": "covalent amorphous films", "design": {"base": "Si", "second": "H", "second_percent": 12, "third": null, "third_percent": 0, "fourth": null, "fourth_percent": 0, "packing": 104}, "nominal_atomic_percent": {"H": 12.0, "Si": 88.0}, "method": "One cell of this glass, which learned potentials quenched from the melt and DFT then relaxed. One cell's values scatter about the glass's. Springs hindered gas molecules from forming while it was hot, and where there is Si they also hinder any O from bonding to C or H. The density is an input. So fast a quench leaves far more dangling bonds than a real film has, and the composition may really crystallise or unmix. VASP then calculated the cells in r²SCAN+rVV10 at one k-point, without spin. A cell counts as relaxed if no force is over 0.15 eV/Å. A learned potential proposes how the ions follow a strain or a field, and directions in which it slides are pinned. That can leave one cell's modulus a fifth too high. The moduli are Voigt's averages, an upper bound. Neighbours are counted within 0.4 Å of the sum of their covalent radii but not across four-membered rings, and their means are over the atoms other than hydrogen. The mean bond length averages each kind of bond's median, and leaves out bonds to hydrogen. The formation energy is from the elements' crystals and molecules, whose runs had their own cutoff and k-meshes, with no correction. The electrons' responses are plain r²SCAN's. The spectrum is of independent electrons on a finer mesh, with the empty bands raised by HSE06's shift. The index is at 633 nm, from ε∞ in a finite field, with that spectrum's dispersion. A defect's absorption can pull a cell's index below √ε∞.", "check_against_measurements": {"summary": "Against measurements on deposited films, at their measured densities, this method's mean error, and its root-mean-square error in a change, were: Young's modulus 15% high and 31% (9 cases, and 4 with no value); index 31% high and 76% (10 cases, and 7 with no value); dielectric constant κ 4% low and 23% (13 cases, and 1 with no value). Over amorphous materials of all sorts, they were 1% high and 2% for 50 bond lengths, and 1% high and 13% for 53 coordination numbers. The index did no better than predicting no change. No formation energy or thermal conductivity was compared.", "properties": {"Young's modulus": {"bar": "missed, with an error in a change of 31%, against a bar of 22% and 143% for predicting no change", "least_change_taken_as_resolved": "37%"}, "dielectric constant κ": {"bar": "missed, with an error in a change of 23%, against a bar of 15% and 40% for predicting no change", "least_change_taken_as_resolved": "27%"}, "mean bond length": {"bar": "missed, with an error in a change of 2.7% among films, against a bar of 2% and 22% for predicting no change", "least_change_taken_as_resolved": "4%"}, "mean coordination number": {"bar": "missed, with an error in a change of 13% (15% among films), against a bar of 10% and 69% for predicting no change", "least_change_taken_as_resolved": "17%"}}, "failed": {"refractive index": "an error in a change of 76%, against a bar of 3.5% and 18% for predicting no change"}}, "atoms_in_the_cell": {"H": 12, "Si": 93}, "density_g_per_cm3": 2.372, "youngs_modulus_gpa": 118.274, "mean_coordination": 4.043, "mean_bond_length_angstrom": 2.339, "formation_energy_ev_per_atom": 0.248, "pressure_gpa": 3.158, "bulk_modulus_gpa": 82.277, "shear_modulus_gpa": 46.919, "failures": [], "structure_from_the_learned_potential": {"cubic_cell_side_angstrom": 12.247, "positions_angstrom": {"H": [[4.834, 0.011, 5.214], [4.767, 10.08, 6.002], [5.188, 10.952, 3.725], [3.237, 8.936, 5.196], [1.791, 5.825, 4.584], [1.297, 7.82, 4.647], [3.2, 11.744, 0.771], [6.178, 6.152, 5.04], [5.187, 1.002, 2.805], [3.471, 0.023, 2.868], [3.19, 10.941, 4.835], [3.348, 10.45, 7.5]], "Si": [[8.49, 11.63, 4.595], [9.311, 8.716, 2.174], [3.665, 7.214, 2.766], [3.918, 10.437, 0.797], [8.878, 2.865, 0.191], [3.288, 2.49, 11.948], [0.184, 4.646, 1.254], [0.767, 2.697, 9.832], [9.475, 4.403, 3.44], [5.564, 9.004, 6.631], [4.497, 3.497, 8.59], [8.296, 6.166, 12.154], [10.095, 7.666, 9.265], [6.645, 7.767, 4.913], [10.215, 2.266, 3.087], [10.554, 7.712, 3.874], [12.07, 0.812, 0.166], [8.35, 1.158, 7.694], [10.9, 2.136, 9.243], [3.775, 8.093, 10.212], [1.463, 1.213, 4.706], [0.688, 8.124, 0.01], [6.6, 5.4, 10.808], [6.041, 1.828, 1.909], [7.442, 7.954, 1.036], [4.499, 6.136, 11.519], [4.63, 7.473, 8.115], [2.204, 0.965, 6.906], [11.379, 1.237, 4.87], [2.47, 11.658, 3.759], [10.788, 11.033, 7.456], [6.902, 9.362, 11.494], [7.746, 3.095, 8.777], [10.639, 1.075, 7.15], [12.07, 4.507, 6.621], [11.35, 11.18, 9.706], [8.879, 6.702, 7.453], [10.161, 5.889, 10.754], [8.891, 7.939, 5.505], [9.11, 11.779, 0.923], [1.448, 11.178, 9.86], [6.326, 4.337, 7.432], [1.988, 11.042, 7.608], [10.09, 9.578, 10.708], [9.761, 4.109, 9.218], [8.14, 4.611, 1.567], [2.304, 3.099, 3.72], [5.281, 1.245, 5.908], [5.434, 1.579, 11.859], [4.086, 5.333, 1.501], [10.293, 0.63, 10.897], [5.173, 0.009, 9.989], [8.342, 1.428, 1.926], [4.312, 1.224, 8.071], [11.434, 5.603, 3.201], [7.013, 3.065, 10.954], [0.288, 9.721, 6.748], [4.197, 3.172, 5.097], [11.949, 9.494, 4.487], [6.704, 6.342, 8.599], [1.726, 0.98, 11.082], [5.99, 4.188, 2.368], [3.457, 4.332, 10.496], [7.299, 11.871, 9.106], [11.136, 2.752, 0.991], [2.376, 3.731, 1.495], [0.933, 6.069, 7.973], [11.485, 11.328, 1.618], [10.954, 9.265, 0.581], [7.594, 1.381, 5.525], [7.747, 8.341, 9.565], [1.071, 10.174, 2.749], [7.964, 10.634, 2.581], [0.067, 5.97, 11.664], [5.634, 10.351, 2.445], [1.286, 4.946, 10.008], [2.403, 8.75, 1.502], [10.745, 11.457, 3.949], [3.083, 4.064, 6.898], [2.742, 7.563, 4.908], [6.107, 4.48, 4.799], [8.91, 10.132, 6.346], [8.263, 3.696, 5.322], [7.258, 9.898, 7.916], [5.825, 8.077, 2.761], [4.776, 10.078, 10.939], [1.17, 2.881, 7.591], [0.816, 4.71, 4.557], [0.056, 8.133, 8.46], [2.99, 6.364, 6.896], [9.769, 4.623, 6.948], [1.512, 8.858, 10.216], [8.395, 11.132, 11.047]]}}, "structure_relaxed_by_dft": {"cubic_cell_side_angstrom": 12.247, "positions_angstrom": {"H": [[4.78, 12.044, 5.309], [4.818, 10.118, 5.985], [5.125, 10.825, 3.801], [3.364, 8.893, 5.188], [1.77, 5.841, 4.517], [1.335, 7.848, 4.695], [3.23, 11.742, 0.802], [6.316, 6.268, 5.187], [5.131, 1.064, 2.846], [3.492, 12.235, 2.943], [3.036, 10.86, 4.875], [3.425, 10.486, 7.458]], "Si": [[8.492, 11.541, 4.67], [9.343, 8.641, 2.21], [3.649, 7.198, 2.762], [3.946, 10.427, 0.811], [8.806, 2.922, 0.205], [3.253, 2.51, 11.912], [0.166, 4.635, 1.234], [0.764, 2.747, 9.845], [9.431, 4.434, 3.436], [5.592, 9.041, 6.641], [4.48, 3.466, 8.571], [8.295, 6.195, 12.126], [10.079, 7.703, 9.248], [6.692, 7.773, 4.938], [10.157, 2.288, 3.048], [10.606, 7.67, 3.899], [11.997, 0.817, 0.158], [8.344, 1.18, 7.656], [10.919, 2.225, 9.178], [3.786, 8.124, 10.196], [1.396, 1.2, 4.685], [0.698, 8.118, 0.01], [6.596, 5.429, 10.782], [6.005, 1.897, 1.972], [7.442, 7.965, 1.026], [4.501, 6.172, 11.493], [4.652, 7.482, 8.102], [2.172, 0.976, 6.889], [11.313, 1.232, 4.82], [2.417, 11.64, 3.768], [10.859, 11.056, 7.424], [7.01, 9.512, 11.572], [7.722, 3.147, 8.684], [10.651, 1.1, 7.122], [12.062, 4.487, 6.587], [11.409, 11.156, 9.655], [8.859, 6.692, 7.446], [10.176, 5.924, 10.732], [8.942, 7.956, 5.523], [8.967, 11.681, 1.101], [1.497, 11.206, 9.821], [6.245, 4.456, 7.432], [2.044, 11.036, 7.571], [10.118, 9.61, 10.732], [9.741, 4.165, 9.175], [8.081, 4.674, 1.566], [2.323, 3.05, 3.689], [5.272, 1.066, 5.909], [5.42, 1.642, 11.89], [4.039, 5.347, 1.458], [10.368, 0.664, 10.745], [5.186, 0.033, 10.038], [8.283, 1.444, 1.908], [4.329, 1.191, 8.079], [11.436, 5.562, 3.208], [6.988, 3.095, 10.89], [0.342, 9.719, 6.708], [4.211, 2.977, 5.075], [11.966, 9.491, 4.463], [6.737, 6.423, 8.613], [1.671, 0.991, 11.084], [5.94, 4.294, 2.441], [3.463, 4.357, 10.458], [7.315, 11.944, 9.128], [11.083, 2.77, 0.956], [2.356, 3.718, 1.468], [0.95, 6.084, 7.921], [11.406, 11.306, 1.584], [10.946, 9.206, 0.585], [7.578, 1.29, 5.485], [7.751, 8.42, 9.657], [1.035, 10.185, 2.687], [7.924, 10.465, 2.729], [0.086, 5.966, 11.643], [5.605, 10.285, 2.501], [1.307, 4.985, 9.972], [2.411, 8.749, 1.495], [10.718, 11.426, 3.939], [3.086, 3.989, 6.835], [2.782, 7.544, 4.914], [6.079, 4.358, 4.928], [8.964, 10.107, 6.441], [8.272, 3.59, 5.281], [7.258, 9.949, 7.972], [5.828, 8.002, 2.774], [4.84, 10.091, 10.959], [1.148, 2.879, 7.598], [0.855, 4.667, 4.541], [0.047, 8.147, 8.431], [3.042, 6.306, 6.876], [9.747, 4.615, 6.882], [1.509, 8.889, 10.213], [8.583, 11.347, 11.039]]}}, "run_times": ["melt and quenches on learned NEPs in LAMMPS, and an anneal on PET-MAD-S 1.6, 6 runs (105 to 112 atoms): 5,459 to 7,091 s each on 4 vCPUs (AMD EPYC).", "r²SCAN+rVV10 relaxation in VASP, 6 runs (105 to 112 atoms): 245 to 587 s each on 16 vCPUs (AMD EPYC, Intel Xeon).", "r²SCAN response to a field in VASP, 2 runs (106 to 112 atoms): 857 to 1,453 s each on 16 vCPUs (AMD EPYC).", "r²SCAN+rVV10 force constants in VASP, 2 runs (106 to 112 atoms): 411 to 519 s each on 16 vCPUs (AMD EPYC).", "r²SCAN+rVV10 elastic constants in VASP, 6 runs (105 to 112 atoms): 359 to 857 s each on 16 vCPUs (AMD EPYC, Intel Xeon).", "HSE06 levels in VASP, 4 runs (106 to 112 atoms): 46 to 101 s each on 16 vCPUs (AMD EPYC, Intel Xeon).", "r²SCAN optical spectrum in VASP, 4 runs (106 to 112 atoms): 197 to 535 s each on 16 vCPUs (AMD EPYC).", "r²SCAN response to a field in VASP, with no result, 2 runs: 39 to 78 s each on 16 vCPUs (AMD EPYC)."]}